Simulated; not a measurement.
{"formula": "ZnP2O6", "space_group": "C2/c", "property": "point defect", "of": {"defect": "In on Zn's site"}, "method": {"name": "r²SCAN supercell at one k-point, searched from several starting structures in PBEsol, corrected for its size, and set against HSE06's band edges", "program": "VASP 6.6.1, with our DFT code for the band edges and the permittivity, and pydefect 0.10.1 for the correction"}, "notes": ["Charges from +1 to −1 were calculated, in a supercell of 72 atoms whose images lie 9.8 Å apart. There, at one mean-value k-point, away from Γ, VASP relaxed eleven defect structures with PBEsol, and then, with r²SCAN, the best at each charge that the defect held. A relaxation stops, often at its first step in the second functional, once it is predicted to gain under 4 meV more in the first or 8 meV in the second, and that gain is counted. One that runs out of steps may have up to 50 meV left. The size correction (after Kumagai and Oba) uses a static permittivity of 5.6 to 7.5 by axis.", "The remaining notes are on the crystal's structure and ground state.", "The gap in r²SCAN is typically 20 to 30% too narrow, by our tests."], "caution": "Some of these results are doubtful; see the notes after them.", "structure": {"cell": {"a": 9.752, "b": 8.874, "c": 4.982, "beta": 108.44}, "sites": [["Zn", "4e", 0, 0.117, 0.25], ["P", "8f", 0.2132, 0.4101, 0.241], ["O", "8f", 0.125, 0.0734, 0.6578], ["O", "8f", 0.148, 0.494, 0.4584], ["O", "8f", 0.1495, 0.2571, 0.191]], "relaxed_in": "r²SCAN", "starting_structure": "a measured one from the Crystallography Open Database"}, "values": {"host_band_gap_eV": 7.08, "stable_charges": [1, -1], "further_charges_may_be_stable": true, "transition_levels": [{"charges": "+1/-1", "above_valence_band_eV": 5.79, "below_conduction_band_eV": 1.29}], "formation_energy_with_fermi_level_at_valence_band_top_eV": {"+1": -3.37, "0": 2.46, "-1": 8.21}, "formation_energy_with_fermi_level_in_mid_gap_eV": 0.17, "growth_for_these_energies": {"favours_the_defect": "most", "chemical_potentials_from_elements_at_0_K_eV": {"In": -0.93, "Zn": -0.93}, "in_equilibrium_with": ["solid Zn₂P₂O₇ from the Materials Project", "solid ZnP₂ from the Materials Project", "solid InP₃O₉ from the Materials Project"]}, "capture_of_a_carrier": {"charge_before": -1, "captures": "hole", "zero_phonon_line_eV": 5.76, "relaxation_energy_eV": 1.49, "mean_phonon_energy_meV": 63, "huang_rhys_factor": 23.9, "classical_barrier_to_nonradiative_capture_eV": 3.04, "emission_peak_if_radiative_eV": 4.26, "emission_width_at_300_K_eV": 0.79}}, "ground_state": {"method": "r²SCAN", "program": "our DFT code", "energy_above_hull_meV_per_atom": 0, "magnetic_order": "none"}, "notes_on_the_results": {"notes": ["Aligned by the mean electrostatic potential, HSE06's valence-band top lies 0.98 eV below r²SCAN's, and its conduction-band bottom 0.42 eV above r²SCAN's, whose gap is 5.68 eV with the supercell's settings. Unless it is said below, a deep level stays put while those edges move, so its depth changes by that edge's shift.", "The level (+1/−1) takes more than one electron at once, but there the charge 0 lies 0.04 eV higher, so near that a negative U isn't shown.", "At a charge of +1, it has 6 O at 2.09 to 2.20 Å, where Zn had 6 O at 2.01 to 2.22 Å. At a charge of −1, it has 6 O at 2.39 to 2.71 Å, where Zn had 6 O at 2.01 to 2.22 Å, and lies 0.5 Å off the site, and 2 O atoms have moved 0.7 to 0.8 Å away from the defect's site.", "At a charge of −1 the defect can capture a hole from the valence-band top, which frees 5.76 eV. The atoms then move, by 4.6 amu^½ Å in mass-weighted distance, and give 1.49 eV to phonons, so the emission peaks at 4.26 eV. Of that relaxation, 0.43 eV is the correction for the cell's size, mostly for the ions' polarisation beyond it. The motion and its forces are only those within the cell. By the forces that set off that motion, the phonons' mean energy is 63 meV, and so the Huang–Rhys factor is 24. That makes the band 0.72 eV wide at half its height in the cold, and 0.79 eV at 300 K. The two states' parabolas cross 3.0 eV up, which is the classical barrier to capture without light. Any error in HSE06's gap passes into these energies. This capture is at the level (0/−1), 5.76 eV above the valence-band top and 1.32 eV below the conduction-band bottom. That isn't among the levels above, since the state at a charge of 0 misses being stable by 0.04 eV where it comes nearest. In that state, with one unpaired electron and 56% of the atoms' spin on one In, it has 6 O at 2.23 to 2.41 Å, where Zn had 6 O at 2.01 to 2.22 Å. Stiff modes rule the phonons' mean energy, so the Huang–Rhys factor is a lower bound. The hole is taken from its band's edge, though by this method it first traps itself in this crystal, by 0.80 eV, which would lower the zero-phonon line by as much. In our tests in GaN, this method's emission peaks were 0.15 to 0.9 eV too low.", "O₂ is taken as no richer than at 1000 K and 1 bar, and all else is at 0 K. With the Fermi level less than 3.37 eV above the valence-band top its energy is below zero, so it would form until it had pushed the Fermi level back.", "Only the nearest neighbours are listed, so longer bonds may be left out. HSE06 often makes so wide a gap too narrow, by a few tenths of an eV or, in the widest, by over 2 eV, so levels may lie further from one edge or both than is given, and one just inside the true gap may be missed. The edges' error also passes into the formation energies of charged states, and of those with a shallow or localised carrier."], "on_the_method": {"known_error": "Twenty donors' levels were 0.15 eV from measured ones on average, but the seven deeper than 0.1 eV were 0.4 off and the worst 1.4; formation energies were 0.5 eV off for Schottky and Frenkel pairs, nearly all in halides, and a like calculation of neutral oxygen vacancies was 0.8 eV off."}}, "run_times": {"this_property": ["Our DFT code, r²SCAN single point (18 atoms, 48 k-points): 9 s on 4 vCPUs (AMD EPYC).", "Our DFT code, HSE06 single point with band energies (18 atoms, 30 k-points, bands at 3 k-points): 57 s on 16 vCPUs (AMD EPYC).", "Our DFT code, r²SCAN single point with band energies (18 atoms, 90 k-points, bands at 4 k-points): 16 s on 4 vCPUs (AMD EPYC).", "Our DFT code, r²SCAN DFPT Γ-point phonons, permittivity and Born charges with their ground state (18 atoms, 48 k-points, further k-points of its own for the field's response): 29 s on 16 vCPUs (AMD EPYC).", "pydefect, finite-size charge corrections, 11 runs: 2 to 3 s each on 4 vCPUs (AMD EPYC), summing to 23 s.", "Its runs, timed or not, include those on the perfect crystal, and any on an element, but not those behind its hull of competing phases."]}}